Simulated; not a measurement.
{"title": "On α-AlF₃(11-20), one Al atom takes 2 NH₃", "sort": "ligand addition", "process": "A model of a step in thermal atomic layer etching. Materials and reagents are varied systematically, so this pair needn't be a known or workable etch.", "surface": "α-AlF₃(11-20). The reacting atom is one of the top Al atoms, chosen for its low coordination. It starts with 5 F as neighbours, of which 1 F is terminal.", "notation": "Each energy is that of its equation's right side less the left, so it's negative where energy is released. What isn't in square brackets is a gas.", "series": [{"series": "On fluorides and fluorinated surfaces, a metal atom takes 2 NH₃", "what_changes": "the surface", "here": "α-AlF₃(11-20)"}, {"series": "On surfaces of AlF₃, a metal atom takes 2 NH₃", "what_changes": "the face or the site", "here": "α-AlF₃(11-20)"}, {"series": "On α-AlF₃(11-20), one Al atom takes 2 of a neutral base", "what_changes": "the ligand", "here": "NH₃"}, {"series": "On α-AlF₃(11-20), one Al atom takes one NH₃ after another", "what_changes": "their number", "here": 2}], "method": {"slab": "The slab was cut from the crystal, at r²SCAN+rVV10's lattice, as a stoichiometric and nonpolar one whose ending the learned potential PET-MAD chose. Both its sides were relaxed in r²SCAN+rVV10 before its lowest atoms were held. For this record DFT relaxed all but the 20 held atoms of the slab's 128 (Al₃₂F₉₆), in a periodic cell of 11.85 by 12.49 Å at 69° (1.39 nm²) that is 30 Å high.", "dft": "Plane-wave PAW DFT in our DFT code, with a cutoff of 570 eV (around which the plane waves fade out), the Γ point alone, Gaussian smearing of 0.02 eV and a dipole correction. Each gas is one molecule in a box, at the same cutoff. Structures were converged on r²SCAN+rVV10's own forces, to 0.03 eV/Å unless a doubt says otherwise, by our optimiser, in which a learned potential only chooses the next point. Each energy is then a single point with a search for lower electronic states, magnetic ones included. The values in HSE06-D3(BJ), rev-vdW-DF2, RPBE and ωB97M-V are such single points on r²SCAN+rVV10's structures, and not those methods' own minima or saddles. RPBE has no dispersion term, so can put a state that dispersion binds, as it does a large adsorbed molecule, far too high.", "search": "Each changed surface was searched with the potential PET-MAD-S 1.6, learned from r²SCAN without spin, with D3(BJ) added, in 144 to 480 relaxations from random starts, short hot dynamics, ligands placed anew and hops of anions. Only forms in which every ligand is whole and bonded to the reacting atom, and no other metal atom has moved by over 1.6 Å, were counted. Those counts include a deeper search, from new starts and with more moves of anions, for the surface with 2 NH₃ on its Al atom and the surface without its Al atom and 3 F. The vacancy was also searched without the limit on moves. Molecules' shapes and spins were searched with the learned potential OrbMol-v2. DFT relaxed the lowest one or few of each, and its own lowest is given. A lower form may exist.", "crystal": "The bulk crystal is AlF₃ in the space group R-3c, relaxed in r²SCAN+rVV10, with a 5×5×5 mesh of k-points."}, "known_errors": ["This sort of step hasn't been checked against measurements on surfaces.", "A search with twice the effort and another seed led DFT to a form of one of the changed surfaces over 0.1 eV lower in 11 of 46 repeated cases (by up to 1.33 eV). Those repeats were made without any deeper search. On halides, slabs with 1.5 to 2.1 times the atoms changed 12 cases' energies by 0.076 eV on average (2.1% of their mean size), and by at most 0.22. VASP, on the same structures and where it found the same total moments, changed 26 cases' energies by 0.035 eV on average (1.3% of their mean size), and by at most 0.18. A finer k-mesh changed 24 cases' energies by 0.007 eV on average (0.2% of their mean size), and by at most 0.08.", "With two or more ligands on the atom, one search alone can miss a far lower form. ", "Molecules and crystals passed our check of the changes between like cases, against measured or tabulated enthalpies, which include the vibrations that these energies lack. r²SCAN+rVV10's mean errors, with their shares of the enthalpies' mean size, were 0.17 eV (5%) for 19 sublimations of halides, 0.10 eV (9%) for 13 gaseous dimers and adducts, 0.31 eV (33%) for 9 gas reactions that each exchange two to four F for Cl (half of it from InF₃ alone) and 0.33 eV (35%) for 4 reactions that form gaseous acetylacetonates. In the first two groups its values mostly lie above the enthalpies. On r²SCAN+rVV10's structures the four shares were 4, 8, 50 and 52% in HSE06-D3(BJ); 11, 10, 39 and 46% in rev-vdW-DF2; 43, 42, 41 and 53% in RPBE; 4, 5, 35 and 24% in ωB97M-V.", "Energies are electronic ones, extrapolated to no smearing, with no zero-point, thermal or entropy terms and no spin–orbit coupling. They hold for this slab and coverage, and the slab's size wasn't varied for this case.", "These are differences between minima. No barrier was calculated, nor any decomposition of the ligands, and each gas is the one written molecule, though some would condense or form larger ones."], "values": [{"quantity": "energy to take up the last ligand", "definition": "[the surface with 1 NH₃ on its Al atom] + NH₃ → [the surface with 2 NH₃ on its Al atom]", "eV": {"r²SCAN+rVV10": -1.45, "HSE06-D3(BJ)": -1.37, "rev-vdW-DF2": -1.3, "RPBE": -0.75, "ωB97M-V": -1.36}, "agreement": "The 4 methods with dispersion agree on the sign, and span 0.15 eV, or 10% of r²SCAN+rVV10's value. RPBE, without dispersion, has the same sign as r²SCAN+rVV10."}, {"quantity": "energy for the atom to leave with its ligands", "definition": "[the surface with 2 NH₃ on its Al atom] → [the surface without its Al atom and 3 F] + AlF₃(NH₃)₂", "eV": {"r²SCAN+rVV10": 5.12, "HSE06-D3(BJ)": 4.72, "rev-vdW-DF2": 4.31, "RPBE": 2.42, "ωB97M-V": 4.87}, "agreement": "The 4 methods with dispersion agree on the sign, and span 0.81 eV, or 16% of r²SCAN+rVV10's value. RPBE, without dispersion, has the same sign as r²SCAN+rVV10."}, {"quantity": "energy for the atom to leave as its plain halide", "definition": "[the starting surface] → [the surface without its Al atom and 3 F] + AlF₃", "eV": {"r²SCAN+rVV10": 4.28, "HSE06-D3(BJ)": 3.91, "rev-vdW-DF2": 3.52, "RPBE": 2.24, "ωB97M-V": 4.06}, "agreement": "The 4 methods with dispersion agree on the sign, and span 0.76 eV, or 18% of r²SCAN+rVV10's value. RPBE, without dispersion, has the same sign as r²SCAN+rVV10."}, {"quantity": "energy of the whole removal from this site", "definition": "[the starting surface] + 2 NH₃ → [the surface without its Al atom and 3 F] + AlF₃(NH₃)₂", "eV": {"r²SCAN+rVV10": 1.44, "HSE06-D3(BJ)": 1.19, "rev-vdW-DF2": 0.97, "RPBE": 0.12, "ωB97M-V": 1.34}, "agreement": "The 4 methods with dispersion agree on the sign, and span 0.47 eV, or 33% of r²SCAN+rVV10's value. RPBE, without dispersion, has the same sign as r²SCAN+rVV10."}, {"quantity": "energy of the vacancy's healing", "definition": "[the surface without its Al atom and 3 F] → [the surface without its Al atom and 3 F, with its other metal atoms free to change sites]", "eV": {"HSE06-D3(BJ)": -0.85, "rev-vdW-DF2": -0.84, "RPBE": -0.67, "ωB97M-V": -0.92}}, {"quantity": "energy of the whole removal from the bulk crystal", "definition": "[one Al atom's share of the bulk crystal] + 2 NH₃ → AlF₃(NH₃)₂", "eV": {"r²SCAN+rVV10": 0.59, "HSE06-D3(BJ)": 0.42, "rev-vdW-DF2": 0.28, "RPBE": -0.3, "ωB97M-V": 0.54}, "agreement": "The 4 methods with dispersion agree on the sign, and span 0.31 eV, or 53% of r²SCAN+rVV10's value. RPBE, without dispersion, has the opposite sign to r²SCAN+rVV10."}], "notes": ["In the search for the surface with 2 NH₃ on its Al atom, the learned potential met a form 0.61 eV below its own lowest, in which a ligand was no longer bonded to the reacting atom, and which DFT didn't calculate. That form was passed over, so the state may be metastable.", "The energies of leaving and removal are to the vacancy at the atom's own site. Adding the energy of healing gives them once its neighbours have moved."], "states": {"about": "All of these are r²SCAN+rVV10's, unless a key names another method. An atom's number is its place in the cell, and a bonded neighbour is any atom within about 1.3 times the sum of the covalent radii. A slab's gap and edges are those of the whole thin slab at its k-points, surface states and underside included, so they aren't the material's own. Where a molecule has no bound empty level, its LUMO is a state of its box. The dipole is the whole cell's, and is positive where its positive end is on top. Numbers differ from state to state. Positions are those of the reacting atom, its ligands and their bonded neighbours, or of the atoms around a vacancy, with the vacuum along +z.", "each": [{"state": "the starting surface", "formula": "Al₃₂F₉₆", "bonded_neighbours_Å": {"Al32": "F117 1.64, F90 1.76, F87 1.79, F86 1.81, F102 1.83"}, "bonds_that_tie_it_to_the_surface_Å": {"Al32": [1.76, 1.79, 1.81, 1.83]}, "bader_charges_e": {"Al32": 2.65}, "gap_eV": {"r²SCAN+rVV10": 7.12, "HSE06-D3(BJ)": 8.54}, "band_edges_from_the_vacuum_eV": {"r²SCAN+rVV10": {"highest_filled": -10.54, "lowest_empty": -3.43}, "HSE06-D3(BJ)": {"highest_filled": -11.74, "lowest_empty": -3.2}}, "dipole_e_Å": 0.0, "positions_Å": "Al32 2.21 5.83 14.37; F86 1.20 7.26 14.83; F87 0.74 5.15 13.60; F90 2.78 6.72 12.96; F102 3.07 4.34 13.75; F117 3.17 5.92 15.69"}, {"state": "the surface with 1 NH₃ on its Al atom", "formula": "Al₃₂NH₃F₉₆", "other_starts_relaxed_by_dft_lie_higher_by_eV": [0.0, 0.45], "bonded_neighbours_Å": {"Al32": "F117 1.69, F86 1.84, F90 1.86, F102 1.86, F87 1.90, N129 1.97"}, "bonds_that_tie_it_to_the_surface_Å": {"Al32": [1.84, 1.86, 1.86, 1.9]}, "ligands'_bonds_to_metal_atoms_Å": ["NH₃: N129–Al32 1.97"], "rise_from_its_starting_place_Å": 0.16, "bader_charges_e": {"Al32": 2.63, "N129": -1.29, "sum over the ligands": 0.06}, "gap_eV": {"r²SCAN+rVV10": 6.85, "HSE06-D3(BJ)": 8.2}, "dipole_e_Å": 0.64}, {"state": "the surface with 2 NH₃ on its Al atom", "formula": "Al₃₂N₂H₆F₉₆", "other_starts_relaxed_by_dft_lie_higher_by_eV": [0.0], "bonded_neighbours_Å": {"Al32": "F102 1.79, F86 1.84, F87 1.85, F90 1.85, N129 1.98, N133 1.99"}, "bonds_that_tie_it_to_the_surface_Å": {"Al32": [1.79, 1.84, 1.85, 1.85]}, "ligands'_bonds_to_metal_atoms_Å": ["NH₃: N129–Al32 1.98", "NH₃: N133–Al32 1.99"], "rise_from_its_starting_place_Å": 0.18, "bader_charges_e": {"Al32": 2.62, "N129": -1.31, "N133": -1.3, "sum over the ligands": 0.08}, "gap_eV": {"r²SCAN+rVV10": 6.81, "HSE06-D3(BJ)": 8.19}, "band_edges_from_the_vacuum_eV": {"r²SCAN+rVV10": {"highest_filled": -9.07, "lowest_empty": -2.26}, "HSE06-D3(BJ)": {"highest_filled": -10.22, "lowest_empty": -2.03}}, "dipole_e_Å": 0.97, "positions_Å": "Al32 2.12 5.78 14.55; F86 1.21 7.32 14.94; F87 0.70 5.26 13.49; F90 2.75 6.69 13.06; F102 3.04 4.37 13.95; N129 3.59 6.28 15.78; H130 3.24 6.65 16.66; H131 4.32 6.95 15.52; H132 4.09 5.40 16.00; N133 1.30 4.73 16.02; H134 0.32 4.48 15.90; H135 1.37 5.12 16.96; H136 1.76 3.80 16.05"}, {"state": "NH₃", "formula": "NH₃", "bader_charges_e": {"N1": -1.05}}, {"state": "the surface without its Al atom and 3 F", "formula": "Al₃₁F₉₃", "other_starts_relaxed_by_dft_lie_higher_by_eV": [0.06, 0.1, 0.26, 0.53], "bonded_neighbours_Å": {"F113": "Al21 1.68", "F85": "Al16 1.67", "Al21": "F113 1.68, F88 1.82, F90 1.83, F87 1.83, F101 1.85, F89 1.87", "Al30": "F112 1.61, F73 1.71, F83 1.71, F108 1.75", "Al24": "F116 1.61, F106 1.71, F98 1.71, F104 1.71"}, "gap_eV": {"r²SCAN+rVV10": 6.67, "HSE06-D3(BJ)": 8.06}, "dipole_e_Å": 0.44, "positions_Å": "Al21 15.94 7.26 12.10; Al24 15.96 2.72 14.42; Al30 12.26 8.63 14.19; F85 12.39 5.20 13.55; F113 14.55 6.82 12.94"}, {"state": "AlF₃(NH₃)₂", "formula": "AlN₂H₆F₃", "bonded_neighbours_Å": {"Al1": "F4 1.69, F2 1.69, F3 1.69, N9 2.06, N5 2.07"}, "bader_charges_e": {"Al1": 2.6, "F2": -0.9, "F3": -0.9, "F4": -0.9, "N5": -1.18, "N9": -1.17}, "homo_lumo_gap_eV": {"r²SCAN+rVV10": 7.14, "HSE06-D3(BJ)": 7.84}, "positions_Å": "Al1 8.94 8.30 7.94; F2 8.36 9.24 9.22; F3 10.03 8.97 6.83; F4 8.43 6.70 7.76; N5 10.52 7.68 9.11; H6 11.39 7.74 8.61; H7 10.39 6.71 9.40; H8 10.59 8.25 9.95; N9 7.37 8.93 6.76; H10 6.57 9.18 7.33; H11 7.08 8.20 6.12; H12 7.63 9.75 6.21"}, {"state": "AlF₃", "formula": "AlF₃", "bonded_neighbours_Å": {"Al1": "F4 1.63, F3 1.63, F2 1.63"}, "bader_charges_e": {"Al1": 2.6, "F4": -0.87}}, {"state": "the surface without its Al atom and 3 F, with its other metal atoms free to change sites", "formula": "Al₃₁F₉₃", "other_starts_relaxed_by_dft_lie_higher_by_eV": [0.0, 0.1], "bonded_neighbours_Å": {"F88": "Al30 1.76, Al21 1.79", "F85": "Al16 1.80, Al30 1.84", "Al30": "F113 1.63, F88 1.76, F73 1.78, F85 1.84, F83 1.87", "F100": "Al24 1.64", "Al27": "F111 1.62, F108 1.68, F109 1.72, F107 1.72"}, "gap_eV": {"r²SCAN+rVV10": 6.77, "HSE06-D3(BJ)": 8.18}, "dipole_e_Å": 0.13}]}, "run_times": ["r²SCAN+rVV10 relaxation in our DFT code, with the learned potential PET-MAD choosing the steps, 14 runs (124 to 136 atoms): 43 to 459 s each on 16 vCPUs (AMD EPYC, Intel Xeon).", "r²SCAN+rVV10 single point in our DFT code, with a search for lower electronic states, 14 runs (124 to 136 atoms): 50 to 239 s each on 16 vCPUs (AMD EPYC, AMD EPYC 9755, Intel Xeon, Intel Xeon 6975P-C).", "search for low forms with the learned potential PET-MAD and D3(BJ), 7 runs (124 to 136 atoms): 1,479 to 3,736 s each on 16 vCPUs (AMD EPYC, Intel Xeon).", "search for low forms with the learned potential PET-MAD and D3(BJ) (128 atoms): 2,065 s on 32 vCPUs (Intel Xeon).", "rev-vdW-DF2 single point in our DFT code, with a search for lower electronic states, 5 runs (124 to 136 atoms): 34 to 98 s each on 16 vCPUs (AMD EPYC, Intel Xeon, Intel Xeon 6975P-C, Intel Xeon Platinum 8488C).", "RPBE single point in our DFT code, with a search for lower electronic states, 5 runs (124 to 136 atoms): 24 to 78 s each on 16 vCPUs (AMD EPYC, AMD EPYC 9755, Intel Xeon).", "HSE06-D3(BJ) single point in our DFT code, with a search for lower electronic states, 3 runs (124 to 128 atoms): 11 s each on one H200.", "ωB97M-V single point in our DFT code, with a search for lower electronic states, 3 runs (124 to 128 atoms): 23 to 42 s each on one H200.", "HSE06-D3(BJ) single point in our DFT code, with a search for lower electronic states, 2 runs (132 to 136 atoms): 15 to 20 s each on one H100.", "ωB97M-V single point in our DFT code, with a search for lower electronic states, 2 runs (132 to 136 atoms): 29 to 30 s each on one H100.", "search for a molecule's low forms with the learned potential OrbMol-v2, 3 runs (4 to 12 atoms): 17 to 33 s each on 8 vCPUs (AMD EPYC).", "r²SCAN+rVV10 relaxation of a molecule in our DFT code, with the learned potential OrbMol-v2 choosing the steps, 3 runs (4 to 12 atoms): 13 to 33 s each on 16 vCPUs (AMD EPYC).", "r²SCAN+rVV10 single point of a molecule in our DFT code, with a search for lower electronic states, 3 runs (4 to 12 atoms): 29 to 55 s each on 8 vCPUs (AMD EPYC).", "rev-vdW-DF2 single point of a molecule in our DFT code, with a search for lower electronic states, 3 runs (4 to 12 atoms): 18 to 42 s each on 8 vCPUs (AMD EPYC).", "RPBE single point of a molecule in our DFT code, with a search for lower electronic states, 3 runs (4 to 12 atoms): 10 to 26 s each on 8 vCPUs (AMD EPYC).", "HSE06-D3(BJ) single point of a molecule in our DFT code, with a search for lower electronic states, 2 runs (4 atoms): 20 to 23 s each on 8 vCPUs (AMD EPYC).", "ωB97M-V single point of a molecule in our DFT code, with a search for lower electronic states, 2 runs (4 atoms): 63 to 68 s each on 8 vCPUs (AMD EPYC).", "HSE06-D3(BJ) single point of a molecule in our DFT code, with a search for lower electronic states (12 atoms): 14 s on one H100.", "ωB97M-V single point of a molecule in our DFT code, with a search for lower electronic states (12 atoms): 18 s on one H200.", "r²SCAN+rVV10 single point of the bulk crystal in our DFT code, with a search for lower electronic states (8 atoms): 4 s on 16 vCPUs (AMD EPYC).", "rev-vdW-DF2 single point of the bulk crystal in our DFT code, with a search for lower electronic states (8 atoms): 4 s on 16 vCPUs (AMD EPYC).", "RPBE single point of the bulk crystal in our DFT code, with a search for lower electronic states (8 atoms): 3 s on 16 vCPUs (AMD EPYC).", "HSE06-D3(BJ) single point of the bulk crystal in our DFT code, with a search for lower electronic states (8 atoms): 42 s on 16 vCPUs (AMD EPYC).", "ωB97M-V single point of the bulk crystal in our DFT code, with a search for lower electronic states (8 atoms): 23 s on one H200."]}